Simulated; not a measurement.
{"formula": "VNi14Cu", "space_group": "P4/mmm", "property": "magnetic ground state among collinear orders", "method": {"name": "r²SCAN", "program": "dft", "known_error": "On metals of V to Ni other than oxides and halides in our tests, it told rightly whether a magnet has a net moment or is an antiferromagnet in 82 of 96, made strong magnets' net moments 14% too large on average, and gave moments to 13 of 22 that have no magnetic order. Its competing phases and elements may have used any of our builds. Put on one zero, their energies agreed within 0.13 meV per atom in nine of ten, but about one magnetic run in fifty ended in another state."}, "notes": ["The moments are spins alone, and a site's is that within a sphere whose radius is about 0.4 of its atom's shortest bond.", "A label such as Ni1 counts that element's sites, in the structure's order.", "Moments that are too large can reverse the polarisation's sign, as they do in iron.", "In our tests r²SCAN made most magnetic metals' net moments too large, a few by over half. A weak moment can be several times too large, and even a large one may not be real."], "caution": "Some of these results are doubtful; see the notes after them.", "values": {"magnetic_order": "ferrimagnetic", "kind_of_order_is_decided_in_this_method": true, "net_moment_μB_per_formula_unit": 7.29, "magnetisation_T": 0.5, "site_moments_μB": {"V": -0.66, "Ni1": 0.96, "Ni2": 0.73, "Ni3": 0.74, "Ni4": 0.4, "Ni5": 0.6}, "spin_polarisation_at_fermi_level_percent": -68, "list_of_orders": [{"order": "the ground state's order (spins opposed in none of the Ni1–Ni5 pairs at 2.46 Å and all of the Ni5–V pairs at 2.47 Å)", "energy_meV_per_magnetic_atom": 0}, {"order": "spins opposed in half of the Ni1–Ni5 pairs at 2.46 Å and half of the Ni5–V pairs at 2.47 Å (0.3 μB on V and 0.2 to 0.9 μB on only 6/7 of the Ni)", "energy_meV_per_magnetic_atom": 52}, {"order": "no moments", "energy_meV_per_magnetic_atom": 60}]}, "structure": {"cell": {"a": 4.949, "c": 6.967}, "sites": [["V", "1a", 0, 0, 0], ["Ni", "1b", 0, 0, 0.5], ["Ni", "1d", 0.5, 0.5, 0.5], ["Ni", "2e", 0, 0.5, 0.5], ["Ni", "2f", 0, 0.5, 0], ["Ni", "8r", 0.2494, 0.2494, 0.2515], ["Cu", "1c", 0.5, 0.5, 0]], "relaxed_in": "r²SCAN", "starting_structure": "a calculated one from the Alexandria database"}, "ground_state": {"method": "r²SCAN", "program": "dft", "energy_above_hull_meV_per_atom": 37}, "notes_on_the_results": {"notes": ["By their coarse meshes of k-points, the list's energies can be several meV off.", "The polarisation is averaged over about 0.1 eV, and is negative since it favours the minority spin.", "Spins are opposed in all of the Ni5–V pairs at 2.47 Å and in none of the Ni1–Ni3 pairs at 2.47 Å.", "This is the lowest state found from 90 collinear starts. The list's distances and energies, per magnetic atom, are from rougher runs with fewer k-points, on the structure relaxed from parallel spins. Some spins of a parallel start turned over by themselves, so there is no relaxed parallel state to compare with. The atoms that count as magnetic here are all of the V and 6/7 of the Ni."]}}